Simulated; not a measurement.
{"molecule": "TiCl2(NH2)2", "what": "The cross section and rate for the ionisation of diamidodichlorotitanium by electrons, with its polarisability, in the gas", "formula": "H4Cl2N2Ti", "ligands": {"NH2": "amido"}, "about": "Each species is calculated as one molecule in vacuum, in its lowest form found. Molecules are chosen to fill series, and some have never been made.", "series": ["The ions of MCl2(NH2)2, in the gas", "The ions of TiCl2X2, in the gas", "The ions of TiClₙ(NH2)2, in the gas", "The ions of TiCl₄₋ₙ(NH2)ₙ, in the gas", "The ions of TiCl2(NH2)ₙ, in the gas"], "method": {"structure": "The lowest form found of the neutral, a singlet, from starts that the learned potential OrbMol-v2 proposed. It was relaxed in ωB97X-D3(BJ), in PySCF.", "cross_section": "The binary-encounter-Bethe (BEB) model of Kim and Rudd (Phys. Rev. A 50, 3954), a formula with no fitted constant, on the binding and kinetic energies of Hartree–Fock orbitals from PySCF 2.15.1. Those are in def2-TZVP. The level with the largest share (95%) of the orbital that ωB97X-D3(BJ)'s ion lacks is moved to ωB97M-V's vertical ionisation energy, as is any that lies above that, and the others keep Hartree–Fock's energies, which are often too deep. The rates depend strongly on those levels, so they're rougher than the peak. It's the total over all the ions that a collision gives, but leaves out excitation followed by autoionisation. Orbitals of like energies are listed together. Atoms beyond Ne have that basis uncontracted, and SBKJC core potentials, after Huo and Kim (Chem. Phys. Lett. 319, 576). Ionisation from those cores is left out.", "on_G₀W₀'s_levels": "The same sum, on ωB97X-D3(BJ)'s orbitals in that basis, with their binding energies from PySCF's G₀W₀ (density-fitted, by analytic continuation), and with no level moved. Each estimates a band of the photoelectron spectrum, without spin–orbit coupling, though beyond about 20 eV a real band often breaks up into satellites. Levels that DFT puts deeper than 40 eV only keep DFT's energies, and are marked so. A level's make-up is Löwdin's, in the free atoms' orbitals.", "dipole_and_polarisability": "ωB97M-V without its VV10 term, in PySCF, with all electrons in x2c-TZVPPall and diffuse functions. The polarisability is the electronic part alone, from the dipole in small static fields."}, "checks_against_measurements": ["On 1 measured peak cross section of a transition metal's compound, BEB on Hartree–Fock's levels is off by 0.30 Å² (2.0%), but that is too few to judge. BEB on G₀W₀'s levels is off by 9.7%.", "The rates, and the cross sections away from the peak, aren't checked.", "On 23 measured first photoelectron bands of transition metals' compounds (mostly closed shells), G₀W₀ is off by a mean of 0.25 eV (2.6%) and at most 0.7 eV, which passes the limit of 5% that was set beforehand. Their deeper levels aren't checked.", "On 16 measured polarisabilities (of hydrides, halides, three metallocenes and OsO4), ωB97M-V is off by a mean of 0.31 Å³ (3.6%), which passes the limit of 6% that was set beforehand, as do its trends. It had no case like this one, so this counts as unchecked."], "vertical_ionisation_energy_eV": {"ωB97M-V": 9.96, "PBE0-D3(BJ)": 9.71, "r²SCAN-D4": 9.53, "B2GP-PLYP-D3(BJ)": 9.85, "CCSD(T)": 9.93}, "Hartree–Fock_orbitals_[binding_eV,kinetic_eV,electrons]": [[11.2, 36.7, 2, "moved to the ionisation energy"], [11.7, 39.3, 2], [12.3, 23.9, 2], [12.8, 23.9, 2], [12.9, 27.4, 2], [13.1, 23.5, 2], [13.7, 31.0, 2], [14.0, 28.9, 2], [15.7, 48.4, 4], [18.3, 35.4, 4], [28.9, 16.2, 4], [30.7, 51.2, 4], [53.5, 66.3, 6], [83.9, 37.7, 2], [423.4, 601.8, 4]], "BEB_cross_section_Å²": {"10 eV": 0.00494, "12 eV": 0.276, "15 eV": 1.77, "20 eV": 5.07, "30 eV": 9.59, "50 eV": 13.4, "70 eV": 14.2, "100 eV": 13.9, "200 eV": 11.1, "500 eV": 6.56, "1000 eV": 3.99}, "its_peak": {"eV": 76, "Å²": 14.2}, "BEB_rate_coefficient_for_Maxwellian_electrons_m³_per_s": {"kT = 2 eV": {"value": 2.6e-16, "with_the_methods'_highest_and_lowest_ionisation_energies": [2.6e-16, 2.9e-16]}, "kT = 3 eV": {"value": 2.4e-15, "with_the_methods'_highest_and_lowest_ionisation_energies": [2.4e-15, 2.6e-15]}, "kT = 5 eV": {"value": 1.7e-14, "with_the_methods'_highest_and_lowest_ionisation_energies": [1.7e-14, 1.8e-14]}, "kT = 10 eV": {"value": 9.6e-14, "with_the_methods'_highest_and_lowest_ionisation_energies": [9.6e-14, 9.7e-14]}}, "on_G₀W₀'s_levels": {"G₀W₀_levels_[binding_eV,kinetic_eV,electrons,make-up]": [[10.2, 38.4, 2, "60% N 2p, 35% Cl 3p"], [10.7, 41.9, 2, "72% N 2p"], [11.4, 24.5, 2, "93% Cl 3p"], [11.8, 24.3, 2, "85% Cl 3p"], [11.9, 29.4, 2, "65% Cl 3p"], [12.1, 25.4, 2, "83% Cl 3p"], [12.5, 34.4, 2, "81% Cl 3p"], [12.8, 31.0, 2, "82% Cl 3p"], [13.9, 51.6, 4, "68% N 2p"], [17.0, 36.4, 4, "64% N 2p, 30% H 1s"], [24.0, 16.5, 4, "90% Cl 3s"], [26.5, 51.9, 4, "62% N 2s, 29% H 1s"], [45.7, 65.1, 6, "97% Ti 3p", "DFT's"], [70.9, 37.0, 2, "97% Ti 3s", "DFT's"], [392.2, 601.4, 4, "100% N 1s", "DFT's"]], "BEB_cross_section_Å²": {"12 eV": 0.433, "15 eV": 2.72, "20 eV": 6.52, "30 eV": 11.5, "50 eV": 15.5, "70 eV": 16.3, "100 eV": 15.8, "200 eV": 12.5, "500 eV": 7.34, "1000 eV": 4.45}, "its_peak": {"eV": 72, "Å²": 16.3}, "BEB_rate_coefficient_for_Maxwellian_electrons_m³_per_s": {"kT = 2 eV": 3.7e-16, "kT = 3 eV": 3.4e-15, "kT = 5 eV": 2.3e-14, "kT = 10 eV": 1.2e-13}, "agreement": "Its first level, at 10.19 eV, is 2% above ωB97M-V's vertical ionisation energy. Its peak is 15% above that on Hartree–Fock's levels, and its rate at kT = 3 eV is 39% above theirs."}, "in_ωB97M-V": {"dipole_moment_D": 3.45, "mean_polarisability_Å³": 12.7}, "atoms_in_ωB97X-D3(BJ)_Å": "Ti 0.000 0.000 0.000; Cl 1.950 0.390 -0.962; Cl -1.511 1.531 -0.501; N 0.222 -0.060 1.840; H 0.561 0.732 2.372; H 0.035 -0.850 2.439; N -0.629 -1.669 -0.488; H -0.044 -2.407 -0.856; H -1.610 -1.893 -0.588", "run_times": ["ωB97X-D3(BJ) relaxations of a neutral species, with its vibrations, and its single points in four functionals and with spin–orbit coupling, and its ions at that structure, its Hartree–Fock orbitals and its dipole in small fields, in PySCF (9 atoms): 1,124 s on 4 vCPUs (AMD EPYC).", "ωB97X-D3(BJ) single points of a neutral and its cation, with the neutral's Hartree–Fock orbitals and G0W0 levels, in PySCF (9 atoms): 86 s on 4 vCPUs (Intel Xeon)."]}